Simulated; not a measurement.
{"formula": "Mn(BF4)2", "space_group": "Pnma", "property": "infrared spectrum", "method": {"name": "r²SCAN+U (U = 1.7 eV on Mn), from the harmonic vibrations at Γ and the Born charges, with those charges from Berry phases, and with the electronic permittivity in HSE06", "program": "dft", "known_error": "In our tests of r²SCAN on 200 measured infrared and Raman lines of 41 crystals, half of the frequencies were within 1.6% and nine in ten within 7%, soft ones worst, but no intensity was compared with a measurement; none of those tests was on a magnet."}, "notes": ["In our tests HSE06's electronic permittivity was 5% below the measured one in MnO, and 7 to 25% below PBEsol+U's in four oxides.", "By symmetry, the optical modes are 20Ag + 13B1g + 20B2g + 13B3g, seen in Raman spectra alone; 19B1u + 12B2u + 19B3u, seen in infrared spectra alone; and 13Au, seen in neither.", "Only a few kinds of bond are examined in naming a mode's motion, so it may also stretch others.", "The lines are at their harmonic, transverse frequencies, and a negative one is imaginary. Stability away from Γ wasn't calculated. Intensities are areas, averaged over directions and for a mole of the formula as it's written. A relative one has the largest as 100, and is null where symmetry forbids the line. Brackets give the direction of the field that is absorbed. Only the main shares of the kinetic energy are given.", "The remaining notes are on the crystal's structure and ground state.", "In our tests on five chlorides and bromides, the gap in r²SCAN with a U was up to 1.5 eV too narrow. We have tested no fluoride, whose gap may be several eV too narrow.", "r²SCAN+U can choose the wrong magnetic order, or give one to a crystal that really has none."], "caution": "Some of these results are doubtful; see the notes after them.", "structure": {"cell": {"a": 8.531, "b": 5.458, "c": 10.835}, "sites": [["Mn", "4c", 0.2464, 0.25, 0.1078], ["B", "4c", 0.1495, 0.25, 0.4097], ["B", "4c", 0.5002, 0.25, 0.6563], ["F", "4c", 0.0648, 0.25, 0.9634], ["F", "4c", 0.1118, 0.25, 0.7542], ["F", "4c", 0.2616, 0.25, 0.3154], ["F", "4c", 0.4977, 0.25, 0.1407], ["F", "8d", 0.0971, 0.5409, 0.1672], ["F", "8d", 0.1682, 0.0398, 0.4824]], "relaxed_in": "r²SCAN+U (U = 1.7 eV on Mn)", "starting_structure": "a measured one from the Crystallography Open Database"}, "values": {"infrared_active_lines": 50, "strongest_line_cm-1": 1035, "its_intensity_km_per_mol": 784, "total_intensity_km_per_mol": 5097, "highest_polar_longitudinal_frequency_cm-1": 1245, "lines": [{"frequency_cm-1": -8, "symmetry": "B3g", "relative_intensity": null, "raman_active": true, "kinetic_energy": "F 95%", "motion": "turns BF₄ groups"}, {"frequency_cm-1": 11, "symmetry": "Au", "relative_intensity": null, "raman_active": false, "kinetic_energy": "F 80%, Mn 15%"}, {"frequency_cm-1": 28, "symmetry": "B1g", "relative_intensity": null, "raman_active": true, "kinetic_energy": "F 92%", "motion": "turns BF₄ groups"}, {"frequency_cm-1": 40, "symmetry": "B2u (∥ b)", "relative_intensity": 0, "raman_active": false, "kinetic_energy": "F 99%", "motion": "turns BF₄ groups"}, {"frequency_cm-1": 50, "symmetry": "B3u (∥ a)", "relative_intensity": 0, "raman_active": false, "kinetic_energy": "F 90%", "motion": "shifts BF₄ groups"}, {"frequency_cm-1": 55, "symmetry": "B3g", "relative_intensity": null, "raman_active": true, "kinetic_energy": "F 100%", "motion": "turns BF₄ groups"}, {"frequency_cm-1": 55, "symmetry": "Ag", "relative_intensity": null, "raman_active": true, "kinetic_energy": "F 90%", "motion": "turns BF₄ groups"}, {"frequency_cm-1": 56, "symmetry": "B2g", "relative_intensity": null, "raman_active": true, "kinetic_energy": "F 96%", "motion": "turns BF₄ groups"}, {"frequency_cm-1": 62, "symmetry": "B1u (∥ c)", "relative_intensity": 0, "raman_active": false, "kinetic_energy": "F 81%", "motion": "shifts BF₄ groups"}, {"frequency_cm-1": 70, "symmetry": "B1g", "relative_intensity": null, "raman_active": true, "kinetic_energy": "F 94%", "motion": "turns BF₄ groups"}, {"frequency_cm-1": 77, "symmetry": "Au", "relative_intensity": null, "raman_active": false, "kinetic_energy": "F 72%, Mn 23%"}, {"frequency_cm-1": 84, "symmetry": "Au", "relative_intensity": null, "raman_active": false, "kinetic_energy": "F 98%", "motion": "turns BF₄ groups"}, {"frequency_cm-1": 84, "symmetry": "B1u (∥ c)", "relative_intensity": 0, "raman_active": false, "kinetic_energy": "F 77%, Mn 16%"}, {"frequency_cm-1": 84, "symmetry": "Ag", "relative_intensity": null, "raman_active": true, "kinetic_energy": "F 67%, Mn 25%", "motion": "shifts BF₄ groups"}, {"frequency_cm-1": 85, "symmetry": "B3g", "relative_intensity": null, "raman_active": true, "kinetic_energy": "F 52%, Mn 41%"}, {"frequency_cm-1": 101, "symmetry": "Au", "relative_intensity": null, "raman_active": false, "kinetic_energy": "F 97%", "motion": "turns BF₄ groups"}, {"frequency_cm-1": 103, "symmetry": "B3g", "relative_intensity": null, "raman_active": true, "kinetic_energy": "F 96%", "motion": "turns BF₄ groups"}, {"frequency_cm-1": 105, "symmetry": "B2u (∥ b)", "relative_intensity": 0, "raman_active": false, "kinetic_energy": "F 100%", "motion": "turns BF₄ groups"}, {"frequency_cm-1": 105, "symmetry": "B1g", "relative_intensity": null, "raman_active": true, "kinetic_energy": "F 77%, Mn 16%", "motion": "shifts BF₄ groups"}, {"frequency_cm-1": 109, "symmetry": "Ag", "relative_intensity": null, "raman_active": true, "kinetic_energy": "F 60%, Mn 34%"}, {"frequency_cm-1": 114, "symmetry": "B1g", "relative_intensity": null, "raman_active": true, "kinetic_energy": "F 98%", "motion": "turns BF₄ groups"}, {"frequency_cm-1": 118, "symmetry": "Ag", "relative_intensity": null, "raman_active": true, "kinetic_energy": "F 89%", "motion": "shifts BF₄ groups"}, {"frequency_cm-1": 119, "symmetry": "B3u (∥ a)", "relative_intensity": 0, "raman_active": false, "kinetic_energy": "F 71%, Mn 25%"}, {"frequency_cm-1": 119, "symmetry": "B2g", "relative_intensity": null, "raman_active": true, "kinetic_energy": "F 85%", "motion": "shifts BF₄ groups"}, {"frequency_cm-1": 123, "symmetry": "B3u (∥ a)", "relative_intensity": 0, "raman_active": false, "kinetic_energy": "F 92%", "motion": "shifts BF₄ groups"}, {"frequency_cm-1": 125, "symmetry": "B2u (∥ b)", "relative_intensity": 0, "raman_active": false, "kinetic_energy": "F 98%", "motion": "turns BF₄ groups"}, {"frequency_cm-1": 127, "symmetry": "B1g", "relative_intensity": null, "raman_active": true, "kinetic_energy": "F 94%", "motion": "turns BF₄ groups"}, {"frequency_cm-1": 130, "symmetry": "B2g", "relative_intensity": null, "raman_active": true, "kinetic_energy": "F 85%"}, {"frequency_cm-1": 130, "symmetry": "B3g", "relative_intensity": null, "raman_active": true, "kinetic_energy": "F 100%", "motion": "turns BF₄ groups"}, {"frequency_cm-1": 131, "symmetry": "Au", "relative_intensity": null, "raman_active": false, "kinetic_energy": "F 96%", "motion": "turns BF₄ groups"}, {"frequency_cm-1": 135, "symmetry": "B2u (∥ b)", "relative_intensity": 1, "raman_active": false, "kinetic_energy": "F 89%"}, {"frequency_cm-1": 143, "symmetry": "B1g", "relative_intensity": null, "raman_active": true, "kinetic_energy": "F 71%, Mn 24%"}, {"frequency_cm-1": 148, "symmetry": "B1u (∥ c)", "relative_intensity": 0, "raman_active": false, "kinetic_energy": "F 92%", "motion": "shifts BF₄ groups"}, {"frequency_cm-1": 149, "symmetry": "Ag", "relative_intensity": null, "raman_active": true, "kinetic_energy": "F 74%, Mn 18%", "motion": "shifts BF₄ groups"}, {"frequency_cm-1": 149, "symmetry": "B2g", "relative_intensity": null, "raman_active": true, "kinetic_energy": "Mn 49%, F 43%"}, {"frequency_cm-1": 152, "symmetry": "B3u (∥ a)", "relative_intensity": 2, "raman_active": false, "kinetic_energy": "F 86%"}, {"frequency_cm-1": 160, "symmetry": "B2u (∥ b)", "relative_intensity": 2, "raman_active": false, "kinetic_energy": "F 92%", "motion": "turns BF₄ groups"}, {"frequency_cm-1": 161, "symmetry": "B3g", "relative_intensity": null, "raman_active": true, "kinetic_energy": "F 93%", "motion": "shifts BF₄ groups"}, {"frequency_cm-1": 161, "symmetry": "B2g", "relative_intensity": null, "raman_active": true, "kinetic_energy": "F 80%", "motion": "shifts BF₄ groups"}, {"frequency_cm-1": 164, "symmetry": "Au", "relative_intensity": null, "raman_active": false, "kinetic_energy": "F 95%", "motion": "turns BF₄ groups"}, {"frequency_cm-1": 168, "symmetry": "B1u (∥ c)", "relative_intensity": 5, "raman_active": false, "kinetic_energy": "F 62%, Mn 36%"}, {"frequency_cm-1": 179, "symmetry": "B1u (∥ c)", "relative_intensity": 0, "raman_active": false, "kinetic_energy": "F 83%", "motion": "shifts BF₄ groups"}, {"frequency_cm-1": 187, "symmetry": "B2g", "relative_intensity": null, "raman_active": true, "kinetic_energy": "F 91%", "motion": "shifts BF₄ groups"}, {"frequency_cm-1": 188, "symmetry": "B1u (∥ c)", "relative_intensity": 18, "raman_active": false, "kinetic_energy": "Mn 51%, F 46%", "motion": "stretches Mn–F"}, {"frequency_cm-1": 190, "symmetry": "B3u (∥ a)", "relative_intensity": 8, "raman_active": false, "kinetic_energy": "F 65%, Mn 28%", "motion": "shifts BF₄ groups"}, {"frequency_cm-1": 192, "symmetry": "B2u (∥ b)", "relative_intensity": 23, "raman_active": false, "kinetic_energy": "Mn 61%, F 39%", "motion": "stretches Mn–F"}, {"frequency_cm-1": 194, "symmetry": "B2g", "relative_intensity": null, "raman_active": true, "kinetic_energy": "F 49%, Mn 48%", "motion": "stretches Mn–F"}, {"frequency_cm-1": 196, "symmetry": "Ag", "relative_intensity": null, "raman_active": true, "kinetic_energy": "F 76%, Mn 19%"}, {"frequency_cm-1": 202, "symmetry": "Ag", "relative_intensity": null, "raman_active": true, "kinetic_energy": "F 61%, Mn 34%", "motion": "shifts BF₄ groups"}, {"frequency_cm-1": 205, "symmetry": "B1g", "relative_intensity": null, "raman_active": true, "kinetic_energy": "F 56%, Mn 41%", "motion": "stretches Mn–F"}, {"frequency_cm-1": 205, "symmetry": "Au", "relative_intensity": null, "raman_active": false, "kinetic_energy": "Mn 55%, F 44%", "motion": "stretches Mn–F"}, {"frequency_cm-1": 208, "symmetry": "B3g", "relative_intensity": null, "raman_active": true, "kinetic_energy": "Mn 53%, F 46%", "motion": "stretches Mn–F"}, {"frequency_cm-1": 219, "symmetry": "B3u (∥ a)", "relative_intensity": 15, "raman_active": false, "kinetic_energy": "F 53%, Mn 44%", "motion": "stretches Mn–F"}, {"frequency_cm-1": 226, "symmetry": "B1u (∥ c)", "relative_intensity": 2, "raman_active": false, "kinetic_energy": "F 50%, Mn 48%", "motion": "stretches Mn–F"}, {"frequency_cm-1": 236, "symmetry": "B3u (∥ a)", "relative_intensity": 0, "raman_active": false, "kinetic_energy": "Mn 64%, F 34%", "motion": "stretches Mn–F"}, {"frequency_cm-1": 237, "symmetry": "Ag", "relative_intensity": null, "raman_active": true, "kinetic_energy": "Mn 57%, F 42%", "motion": "stretches Mn–F"}, {"frequency_cm-1": 249, "symmetry": "B2g", "relative_intensity": null, "raman_active": true, "kinetic_energy": "Mn 70%, F 28%", "motion": "stretches Mn–F"}, {"frequency_cm-1": 337, "symmetry": "B1u (∥ c)", "relative_intensity": 0, "raman_active": false, "kinetic_energy": "F 100%", "motion": "bends BF₄ groups"}, {"frequency_cm-1": 339, "symmetry": "B3u (∥ a)", "relative_intensity": 0, "raman_active": false, "kinetic_energy": "F 100%", "motion": "bends BF₄ groups"}, {"frequency_cm-1": 343, "symmetry": "Au", "relative_intensity": null, "raman_active": false, "kinetic_energy": "F 100%", "motion": "bends BF₄ groups"}, {"frequency_cm-1": 345, "symmetry": "B2u (∥ b)", "relative_intensity": 0, "raman_active": false, "kinetic_energy": "F 100%", "motion": "bends BF₄ groups"}, {"frequency_cm-1": 345, "symmetry": "B2g", "relative_intensity": null, "raman_active": true, "kinetic_energy": "F 99%", "motion": "bends BF₄ groups"}, {"frequency_cm-1": 348, "symmetry": "Au", "relative_intensity": null, "raman_active": false, "kinetic_energy": "F 100%", "motion": "bends BF₄ groups"}, {"frequency_cm-1": 348, "symmetry": "Ag", "relative_intensity": null, "raman_active": true, "kinetic_energy": "F 100%", "motion": "bends BF₄ groups"}, {"frequency_cm-1": 350, "symmetry": "B2u (∥ b)", "relative_intensity": 0, "raman_active": false, "kinetic_energy": "F 99%", "motion": "bends BF₄ groups"}, {"frequency_cm-1": 355, "symmetry": "B1u (∥ c)", "relative_intensity": 0, "raman_active": false, "kinetic_energy": "F 99%", "motion": "bends BF₄ groups"}, {"frequency_cm-1": 356, "symmetry": "B3u (∥ a)", "relative_intensity": 0, "raman_active": false, "kinetic_energy": "F 99%", "motion": "bends BF₄ groups"}, {"frequency_cm-1": 357, "symmetry": "B1g", "relative_intensity": null, "raman_active": true, "kinetic_energy": "F 100%", "motion": "bends BF₄ groups"}, {"frequency_cm-1": 357, "symmetry": "Ag", "relative_intensity": null, "raman_active": true, "kinetic_energy": "F 99%", "motion": "bends BF₄ groups"}, {"frequency_cm-1": 358, "symmetry": "B3g", "relative_intensity": null, "raman_active": true, "kinetic_energy": "F 100%", "motion": "bends BF₄ groups"}, {"frequency_cm-1": 362, "symmetry": "B2g", "relative_intensity": null, "raman_active": true, "kinetic_energy": "F 97%", "motion": "bends BF₄ groups"}, {"frequency_cm-1": 369, "symmetry": "B3g", "relative_intensity": null, "raman_active": true, "kinetic_energy": "F 99%", "motion": "bends BF₄ groups"}, {"frequency_cm-1": 370, "symmetry": "B1g", "relative_intensity": null, "raman_active": true, "kinetic_energy": "F 99%", "motion": "bends BF₄ groups"}, {"frequency_cm-1": 503, "symmetry": "B1u (∥ c)", "relative_intensity": 0, "raman_active": false, "kinetic_energy": "F 89%", "motion": "bends BF₄ groups"}, {"frequency_cm-1": 505, "symmetry": "B3u (∥ a)", "relative_intensity": 2, "raman_active": false, "kinetic_energy": "F 90%", "motion": "bends BF₄ groups"}, {"frequency_cm-1": 506, "symmetry": "Ag", "relative_intensity": null, "raman_active": true, "kinetic_energy": "F 89%", "motion": "bends BF₄ groups"}, {"frequency_cm-1": 508, "symmetry": "B2g", "relative_intensity": null, "raman_active": true, "kinetic_energy": "F 90%", "motion": "bends BF₄ groups"}, {"frequency_cm-1": 513, "symmetry": "B2g", "relative_intensity": null, "raman_active": true, "kinetic_energy": "F 92%", "motion": "bends BF₄ groups"}, {"frequency_cm-1": 513, "symmetry": "B3u (∥ a)", "relative_intensity": 0, "raman_active": false, "kinetic_energy": "F 92%", "motion": "bends BF₄ groups"}, {"frequency_cm-1": 514, "symmetry": "Ag", "relative_intensity": null, "raman_active": true, "kinetic_energy": "F 93%", "motion": "bends BF₄ groups"}, {"frequency_cm-1": 516, "symmetry": "B1u (∥ c)", "relative_intensity": 0, "raman_active": false, "kinetic_energy": "F 91%", "motion": "bends BF₄ groups"}, {"frequency_cm-1": 521, "symmetry": "B3g", "relative_intensity": null, "raman_active": true, "kinetic_energy": "F 92%", "motion": "bends BF₄ groups"}, {"frequency_cm-1": 523, "symmetry": "B1g", "relative_intensity": null, "raman_active": true, "kinetic_energy": "F 92%", "motion": "bends BF₄ groups"}, {"frequency_cm-1": 524, "symmetry": "Ag", "relative_intensity": null, "raman_active": true, "kinetic_energy": "F 92%", "motion": "bends BF₄ groups"}, {"frequency_cm-1": 527, "symmetry": "B2g", "relative_intensity": null, "raman_active": true, "kinetic_energy": "F 93%", "motion": "bends BF₄ groups"}, {"frequency_cm-1": 527, "symmetry": "B2u (∥ b)", "relative_intensity": 0, "raman_active": false, "kinetic_energy": "F 92%", "motion": "bends BF₄ groups"}, {"frequency_cm-1": 529, "symmetry": "Ag", "relative_intensity": null, "raman_active": true, "kinetic_energy": "F 93%", "motion": "bends BF₄ groups"}, {"frequency_cm-1": 529, "symmetry": "Au", "relative_intensity": null, "raman_active": false, "kinetic_energy": "F 91%", "motion": "bends BF₄ groups"}, {"frequency_cm-1": 534, "symmetry": "B3u (∥ a)", "relative_intensity": 0, "raman_active": false, "kinetic_energy": "F 91%", "motion": "bends BF₄ groups"}, {"frequency_cm-1": 535, "symmetry": "B2g", "relative_intensity": null, "raman_active": true, "kinetic_energy": "F 93%", "motion": "bends BF₄ groups"}, {"frequency_cm-1": 537, "symmetry": "B1u (∥ c)", "relative_intensity": 0, "raman_active": false, "kinetic_energy": "F 91%", "motion": "bends BF₄ groups"}, {"frequency_cm-1": 539, "symmetry": "B2u (∥ b)", "relative_intensity": 0, "raman_active": false, "kinetic_energy": "F 90%", "motion": "bends BF₄ groups"}, {"frequency_cm-1": 539, "symmetry": "Au", "relative_intensity": null, "raman_active": false, "kinetic_energy": "F 91%", "motion": "bends BF₄ groups"}, {"frequency_cm-1": 540, "symmetry": "B1g", "relative_intensity": null, "raman_active": true, "kinetic_energy": "F 92%", "motion": "bends BF₄ groups"}, {"frequency_cm-1": 542, "symmetry": "B3g", "relative_intensity": null, "raman_active": true, "kinetic_energy": "F 91%", "motion": "bends BF₄ groups"}, {"frequency_cm-1": 548, "symmetry": "B3u (∥ a)", "relative_intensity": 0, "raman_active": false, "kinetic_energy": "F 89%", "motion": "bends BF₄ groups"}, {"frequency_cm-1": 548, "symmetry": "B1u (∥ c)", "relative_intensity": 0, "raman_active": false, "kinetic_energy": "F 89%", "motion": "bends BF₄ groups"}, {"frequency_cm-1": 784, "symmetry": "B1u (∥ c)", "relative_intensity": 0, "raman_active": false, "kinetic_energy": "F 100%", "motion": "stretches B–F symmetrically"}, {"frequency_cm-1": 787, "symmetry": "B3u (∥ a)", "relative_intensity": 1, "raman_active": false, "kinetic_energy": "F 99%", "motion": "stretches B–F symmetrically"}, {"frequency_cm-1": 789, "symmetry": "B1u (∥ c)", "relative_intensity": 2, "raman_active": false, "kinetic_energy": "F 98%", "motion": "stretches B–F symmetrically"}, {"frequency_cm-1": 790, "symmetry": "B2g", "relative_intensity": null, "raman_active": true, "kinetic_energy": "F 99%", "motion": "stretches B–F symmetrically"}, {"frequency_cm-1": 791, "symmetry": "Ag", "relative_intensity": null, "raman_active": true, "kinetic_energy": "F 99%", "motion": "stretches B–F symmetrically"}, {"frequency_cm-1": 793, "symmetry": "B3u (∥ a)", "relative_intensity": 1, "raman_active": false, "kinetic_energy": "F 99%", "motion": "stretches B–F symmetrically"}, {"frequency_cm-1": 798, "symmetry": "B2g", "relative_intensity": null, "raman_active": true, "kinetic_energy": "F 99%", "motion": "stretches B–F symmetrically"}, {"frequency_cm-1": 803, "symmetry": "Ag", "relative_intensity": null, "raman_active": true, "kinetic_energy": "F 99%", "motion": "stretches B–F symmetrically"}, {"frequency_cm-1": 952, "symmetry": "Au", "relative_intensity": null, "raman_active": false, "kinetic_energy": "B 82%, F 17%", "motion": "stretches B–F antisymmetrically"}, {"frequency_cm-1": 953, "symmetry": "B1g", "relative_intensity": null, "raman_active": true, "kinetic_energy": "B 82%, F 18%", "motion": "stretches B–F antisymmetrically"}, {"frequency_cm-1": 958, "symmetry": "B3g", "relative_intensity": null, "raman_active": true, "kinetic_energy": "B 83%, F 17%", "motion": "stretches B–F antisymmetrically"}, {"frequency_cm-1": 959, "symmetry": "B2u (∥ b)", "relative_intensity": 100, "raman_active": false, "kinetic_energy": "B 82%, F 18%", "motion": "stretches B–F antisymmetrically"}, {"frequency_cm-1": 969, "symmetry": "Ag", "relative_intensity": null, "raman_active": true, "kinetic_energy": "B 82%, F 18%", "motion": "stretches B–F antisymmetrically"}, {"frequency_cm-1": 983, "symmetry": "B3u (∥ a)", "relative_intensity": 74, "raman_active": false, "kinetic_energy": "B 80%, F 19%", "motion": "stretches B–F antisymmetrically"}, {"frequency_cm-1": 994, "symmetry": "B2g", "relative_intensity": null, "raman_active": true, "kinetic_energy": "B 82%, F 18%", "motion": "stretches B–F antisymmetrically"}, {"frequency_cm-1": 1009, "symmetry": "B2u (∥ b)", "relative_intensity": 98, "raman_active": false, "kinetic_energy": "B 81%, F 19%", "motion": "stretches B–F antisymmetrically"}, {"frequency_cm-1": 1009, "symmetry": "Ag", "relative_intensity": null, "raman_active": true, "kinetic_energy": "B 82%, F 18%", "motion": "stretches B–F antisymmetrically"}, {"frequency_cm-1": 1014, "symmetry": "Au", "relative_intensity": null, "raman_active": false, "kinetic_energy": "B 81%, F 19%", "motion": "stretches B–F antisymmetrically"}, {"frequency_cm-1": 1017, "symmetry": "B1u (∥ c)", "relative_intensity": 13, "raman_active": false, "kinetic_energy": "B 80%, F 19%", "motion": "stretches B–F antisymmetrically"}, {"frequency_cm-1": 1017, "symmetry": "B2g", "relative_intensity": null, "raman_active": true, "kinetic_energy": "B 81%, F 18%", "motion": "stretches B–F antisymmetrically"}, {"frequency_cm-1": 1022, "symmetry": "B3u (∥ a)", "relative_intensity": 77, "raman_active": false, "kinetic_energy": "B 81%, F 18%", "motion": "stretches B–F antisymmetrically"}, {"frequency_cm-1": 1029, "symmetry": "B3g", "relative_intensity": null, "raman_active": true, "kinetic_energy": "B 81%, F 19%", "motion": "stretches B–F antisymmetrically"}, {"frequency_cm-1": 1035, "symmetry": "B1u (∥ c)", "relative_intensity": 100, "raman_active": false, "kinetic_energy": "B 80%, F 20%", "motion": "stretches B–F antisymmetrically"}, {"frequency_cm-1": 1039, "symmetry": "B1g", "relative_intensity": null, "raman_active": true, "kinetic_energy": "B 81%, F 18%", "motion": "stretches B–F antisymmetrically"}, {"frequency_cm-1": 1058, "symmetry": "Ag", "relative_intensity": null, "raman_active": true, "kinetic_energy": "B 81%, F 19%", "motion": "stretches B–F antisymmetrically"}, {"frequency_cm-1": 1072, "symmetry": "B1u (∥ c)", "relative_intensity": 47, "raman_active": false, "kinetic_energy": "B 77%, F 23%", "motion": "stretches B–F antisymmetrically"}, {"frequency_cm-1": 1081, "symmetry": "B2g", "relative_intensity": null, "raman_active": true, "kinetic_energy": "B 78%, F 21%", "motion": "stretches B–F antisymmetrically"}, {"frequency_cm-1": 1130, "symmetry": "B3u (∥ a)", "relative_intensity": 20, "raman_active": false, "kinetic_energy": "B 77%, F 23%", "motion": "stretches B–F antisymmetrically"}, {"frequency_cm-1": 1178, "symmetry": "Ag", "relative_intensity": null, "raman_active": true, "kinetic_energy": "B 77%, F 23%", "motion": "stretches B–F antisymmetrically"}, {"frequency_cm-1": 1185, "symmetry": "B3u (∥ a)", "relative_intensity": 13, "raman_active": false, "kinetic_energy": "B 77%, F 23%", "motion": "stretches B–F antisymmetrically"}, {"frequency_cm-1": 1210, "symmetry": "B1u (∥ c)", "relative_intensity": 20, "raman_active": false, "kinetic_energy": "B 77%, F 23%", "motion": "stretches B–F antisymmetrically"}, {"frequency_cm-1": 1239, "symmetry": "B2g", "relative_intensity": null, "raman_active": true, "kinetic_energy": "B 77%, F 23%", "motion": "stretches B–F antisymmetrically"}]}, "ground_state": {"method": "r²SCAN+U", "program": "dft", "energy_above_hull_meV_per_atom": 0, "magnetic_order": "antiferromagnetic", "kind_of_order_is_decided_in_this_method": false}, "notes_on_the_results": {"notes": ["The second strongest line, at 959 cm⁻¹, is 100% as strong as the strongest, so a small error could make them change places.", "The Born charges, as means over directions and each element's atoms, are 2.50 for Mn, 2.49 for B and −0.93 for F. A line's dipole needn't follow from the mean Born charges, since their principal values run from −1.76 to −0.54 for F.", "The lowest vibration at Γ, at 8i cm⁻¹, is too near zero to tell whether the crystal would distort.", "The remaining notes are on the crystal's structure and ground state.", "The magnetic order is undecided, since the lowest states are too close to rank with confidence.", "The gap depends on the order: in r²SCAN+U and on the same k-points, another state, with a net moment of 2.5 μB per formula unit, has a gap that is 0.05 eV narrower."]}, "run_times": {"this_property": ["r²SCAN+U finite-difference Γ-point phonons with their ground state (44 atoms, 24 k-points, spin-polarised): 56 min on 16 vCPUs (AMD EPYC).", "r²SCAN+U single point with Berry-phase polarisation, 41 runs (44 atoms, 45 k-points, spin-polarised): 2.6 to 7.9 min each on 16 vCPUs (AMD EPYC), summing to 2.8 h.", "HSE06 single point (44 atoms, 8 k-points, spin-polarised): 2.0 min on 16 vCPUs (AMD EPYC).", "HSE06 DFPT permittivity and Born charges with their ground state (44 atoms, 8 k-points, spin-polarised): 19 min on 32 vCPUs (AMD EPYC).", "Together these used 71 vCPU-hours."]}}